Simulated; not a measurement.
{"formula": "Rb3LaCe2Te6", "space_group": "C2/m", "property": "altermagnetism and spin splitting", "method": {"name": "r²SCAN+rVV10", "program": "dft", "known_error": "Its classing of a given order agreed with a second analysis for all 137 antiferromagnets in our tests, so it is as sure as the calculated order and structure."}, "notes": ["The values leave out spin–orbit coupling.", "The remaining notes are on the crystal's structure and ground state.", "r²SCAN leaves the 4f electron of trivalent Ce at the Fermi level, which can make an insulator a metal. A partly filled 4f shell has several states in r²SCAN, and a calculation can end in one that is up to 0.1 eV per atom above the lowest.", "r²SCAN+rVV10 can choose the wrong magnetic order, or give one to a crystal that really has none."], "caution": "The crystal's structure or ground state is in some doubt; see the notes after the results.", "structure": {"cell": {"a": 8.115, "b": 14.056, "c": 8.835, "beta": 107.83}, "sites": [["Rb", "2a", 0, 0, 0], ["Rb", "4g", 0, 0.3339, 0], ["La", "2d", 0, 0.5, 0.5], ["Ce", "4h", 0, 0.1667, 0.5], ["Te", "4i", 0.2339, 0, 0.7086], ["Te", "8j", 0.2374, 0.3322, 0.7088]], "relaxed_in": "r²SCAN+rVV10", "starting_structure": "a calculated one from the Alexandria database"}, "values": {"is_altermagnet": false, "largest_spin_moment_within_a_sphere_μB": 1.05}, "ground_state": {"method": "r²SCAN+rVV10", "program": "dft", "energy_above_hull_meV_per_atom": 0, "magnetic_order": "antiferromagnetic"}, "notes_on_the_results": {"notes": ["In the calculated order, spins are opposed in all of the Ce–Ce pairs at 4.69 Å. The real crystal's pattern can be another.", "It isn't an altermagnet, since an inversion takes one spin's atoms to the other's, which makes the two spins' bands the same at every k-point. None of the orders that were searched is one.", "The remaining notes are on the crystal's structure and ground state.", "Beside the open 4f shell of trivalent Ce, the gap in r²SCAN+rVV10 usually opens at the 4f levels, and one of this size was typically a third of HSE06's in our tests."]}}